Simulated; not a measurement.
{"formula": "Mg2InGa5", "space_group": "Pbam", "property": "optical response and colour of a metal", "method": {"name": "r²SCAN", "program": "dft", "known_error": "In our tests on 21 metals, its reflectance near 633 nm missed the measured one by 4 percentage points in the median, but by 19 to 28 in copper, TiN and AuAl₂, and in an earlier test by 38 in VN."}, "notes": ["The spectrum is that of independent particles, without local fields or spin–orbit coupling. The free electrons' damping isn't calculated, but taken as 0.1 eV. The transitions between bands are smeared by 0.1 eV, and their lifetimes, which would smooth peaks and dips, are left out.", "A reflectance is a flat surface's at normal incidence, and the colour is that of its mirror reflection in daylight. They and ε are means over polarisations. The film is free-standing and has that mean ε, and the sunlight is AM1.5G. The sphere is far smaller than the wavelength, and a value for a range is a mean over photon energy.", "The lowest plasmon is taken as the first energy at which ε₁ rises through zero with an ε₂ under 2, or under 5 if that zero is sharp. The strongest peak of energy loss can lie far higher. Over 8 eV ε₁ often grazes zero, so the plasmon can be many eV wide, and another zero could have counted. Its energy hasn't been tested against measurement."], "structure": {"cell": {"a": 6.011, "b": 11.816, "c": 4.267}, "sites": [["Mg", "4g", 0.2359, 0.3702, 0], ["In", "2b", 0, 0, 0.5], ["Ga", "2d", 0, 0.5, 0.5], ["Ga", "4g", 0.2504, 0.6273, 0], ["Ga", "4h", 0.015, 0.7453, 0.5]], "relaxed_in": "r²SCAN", "starting_structure": "a calculated one from the Alexandria database"}, "values": {"unscreened_plasma_energy_of_free_electrons_eV": 8.53, "least_unscreened_plasma_energy_over_polarisations_eV": 8.44, "polarisation_of_plasmon_and_onset": "none, as they are those of the mean ε", "lowest_plasmon_eV": 13.14, "interband_onset_eV": null, "reflectance_percent": {"450 nm": 86, "550 nm": 87, "633 nm": 90, "650 nm": 90}, "permittivity_at_633_nm": {"ε1": -43, "ε2": 17}, "interband_ε2": {"0.5 eV": 135, "0.75 eV": 143, "1 eV": 108, "1.25 eV": 64, "1.5 eV": 34, "2 eV": 16, "3 eV": 7.4, "5 eV": 1.7}, "plasmonic_quality_−ε1/ε2_at_633_nm": 2.5, "colour_CIELAB": {"L*": 95, "a*": 1, "b*": 1, "C*": 1}, "sunlight_absorbed_by_an_opaque_piece_percent": 11, "daylight_through_a_10_nm_film_percent": 12, "width_of_hyperbolic_range_eV": 0.0, "absorption_of_a_small_sphere_in_water_um2_per_um3": {"400 to 700 nm": 4.1, "700 to 1350 nm": 0.8}, "mean_interband_ε2_from_800_to_2500_nm": 97}, "ground_state": {"method": "r²SCAN", "program": "dft", "energy_above_hull_meV_per_atom": 92, "magnetic_order": "none"}, "notes_on_the_results": {"notes": ["The free electrons' plasma energy is 8.53 eV (8.4 along a, 8.5 along b and 8.7 along c). With the transitions between bands, the lowest plasmon lies at 13.14 eV, where the mean ε₁ rises through zero and ε₂, with the free electrons' part, is 0.07.", "The mean ε₂ of the transitions between bands is already over 1 at 0.3 eV, the lowest energy that is looked at, so no onset is given. A clear window, in which it stays under 1 just above the plasmon, is looked for only where the plasmon lies under 5 eV.", "The absorption of a small sphere of it in water has no strong, clear peak between 0.5 and 5 eV, but rises to 47 μm² per μm³ by 5 eV. The sphere's plasmon needs ε₁ near −3.5 and a small ε₂."]}, "run_times": {"this_property": ["r²SCAN single point with independent-particle optics (16 atoms, 210 k-points, 105-point k-mesh for the optics, 190 bands, k·p interpolation between the k-points): 62 s on 16 vCPUs (AMD EPYC)."]}}